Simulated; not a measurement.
{"formula": "Cs2GeCl6", "space_group": "Fm-3m", "property": "point defect", "of": {"defect": "Ba on Cs's site"}, "method": {"name": "r²SCAN+rVV10 supercell at one k-point, searched from several starting structures in PBEsol, corrected for its size, and set against HSE06's band edges", "program": "VASP 6.6.1, with our DFT code for the band edges and the permittivity, and pydefect 0.10.1 for the correction"}, "notes": ["Charges from +1 to −1 were calculated, in a supercell of 54 atoms whose images lie 12.4 Å apart. There, at one mean-value k-point, away from Γ, VASP relaxed eleven defect structures with PBEsol, and then, with r²SCAN+rVV10, the best at each charge that the defect held. A relaxation stops, often at its first step in the second functional, once it is predicted to gain under 4 meV more in the first or 8 meV in the second, and that gain is counted. One that runs out of steps may have up to 50 meV left. The size correction (after Kumagai and Oba) uses a static permittivity of 5.0.", "The remaining notes are on the crystal's structure and ground state.", "The gap of a halide in r²SCAN+rVV10 is typically 25 to 35% too narrow, by our tests."], "caution": "Some of these results are doubtful; see the notes after them.", "values": {"host_band_gap_eV": 3.46, "stable_charges": [1, 0], "further_charges_may_be_stable": true, "transition_levels": [{"charges": "+1/0", "above_valence_band_eV": null, "below_conduction_band_eV": null}], "formation_energy_with_fermi_level_at_valence_band_top_eV": {"+1": -1.97, "0": null, "-1": 3.98}, "formation_energy_with_fermi_level_in_mid_gap_eV": -0.24, "growth_for_these_energies": {"favours_the_defect": "most", "chemical_potentials_from_elements_at_0_K_eV": {"Ba": -6.39, "Cs": -3.61}, "in_equilibrium_with": ["solid GeCl₄ from the Materials Project", "solid BaCl₂ from the Materials Project", "solid Cs₃Ge₂Cl₉ (structure by analogy)"]}, "unpaired_electrons": {"+1": 0, "0": 1}}, "structure": {"cell": {"a": 10.147}, "sites": [["Cs", "8c", 0.25, 0.25, 0.25], ["Ge", "4a", 0, 0, 0], ["Cl", "24e", 0.2281, 0, 0]], "relaxed_in": "r²SCAN+rVV10", "starting_structure": "a measured one from the Crystallography Open Database"}, "ground_state": {"method": "r²SCAN+rVV10", "program": "our DFT code", "energy_above_hull_meV_per_atom": 0, "magnetic_order": "none"}, "notes_on_the_results": {"notes": ["Aligned by the mean electrostatic potential, HSE06's valence-band top lies 0.61 eV below r²SCAN+rVV10's, and its conduction-band bottom 0.34 eV above r²SCAN+rVV10's, whose gap is 2.52 eV with the supercell's settings. Unless it is said below, a deep level stays put while those edges move, so its depth changes by that edge's shift.", "It isn't known whether the defect can turn negative.", "At a charge of +1, it has 12 Cl at 3.43 Å, where Cs had 12 Cl at 3.59 Å. At a charge of 0 the defect has the localised electron. 34% of its orbital is on one Ge, with 62% in all on six Cl nearby. The Ge's 6 bonds to Cl, of 2.30 to 2.33 Å, lengthen by between 0.12 and 0.18 Å.", "The following capture's numbers are only for information, and aren't settled, since the energy of one of its two charges isn't. At a charge of 0 the defect can capture a hole from the valence-band top, which frees 2.22 eV. The atoms then move, by 4.2 amu^½ Å in mass-weighted distance, and give 1.02 eV to phonons, so the emission peaks at 1.20 eV. Of that relaxation, 0.24 eV is the correction for the cell's size, mostly for the ions' polarisation beyond it. The motion and its forces are only those within the cell. By the forces that set off that motion, the phonons' mean energy is 27 meV, and so the Huang–Rhys factor is 37. That makes the band 0.39 eV wide at half its height in the cold, and 0.57 eV at 300 K. The two states' parabolas cross 0.35 eV up, which is the classical barrier to capture without light. Any error in HSE06's gap passes into these energies.", "At a charge of 0 the electron is loosely trapped. In our tests such ones came out up to 1.1 eV deeper than in HSE06, so that charge's energy and levels aren't settled.", "These numbers aren't settled, and are only for information. With the Fermi level at the valence-band top, the formation energy came out at 0.25 eV at a charge of 0. A localised carrier's energy is from an orbital of the distorted cell without it, and moves with its band edge from r²SCAN to HSE06. Counted from the valence-band top, the runs put the level (+1/0) at 2.22 eV.", "Cl₂ is taken as no richer than at 1000 K and 1 bar, and all else is at 0 K. With the Fermi level less than 1.97 eV above the valence-band top its energy is below zero, so it would form until it had pushed the Fermi level back.", "Only the nearest neighbours are listed, so longer bonds may be left out. HSE06 often makes so wide a gap too narrow, by a few tenths of an eV or, in the widest, by over 2 eV, so levels may lie further from one edge or both than is given, and one just inside the true gap may be missed. The edges' error also passes into the formation energies of charged states, and of those with a shallow or localised carrier."], "on_the_method": {"known_error": "Twenty donors' levels were 0.15 eV from measured ones on average, but the seven deeper than 0.1 eV were 0.4 off and the worst 1.4; formation energies were 0.5 eV off for Schottky and Frenkel pairs, nearly all in halides, and a like calculation of neutral oxygen vacancies was 0.8 eV off."}}, "run_times": {"this_property": ["Our DFT code, r²SCAN single point, 2 runs (9 atoms): 6 s (4×4×4 k-mesh) and 7 s (6×6×6 k-mesh) on 4 vCPUs (AMD EPYC).", "Our DFT code, r²SCAN single point with band energies, 2 runs (9 atoms, 4×4×4 k-mesh): 6 s (bands at 20 k-points) and 6 s (bands at 2 k-points) on 4 vCPUs (AMD EPYC).", "Our DFT code, HSE06 single point (9 atoms, 4×4×4 k-mesh): 11 s on 16 vCPUs (AMD EPYC).", "Our DFT code, r²SCAN single point with band energies (9 atoms, 4×4×4 k-mesh, bands at 4 k-points): 7 s on 4 vCPUs (Intel Xeon).", "Our DFT code, r²SCAN DFPT Γ-point phonons, permittivity and Born charges with their ground state (9 atoms, 4×4×4 k-mesh, further k-points of its own for the field's response): 11 s on 16 vCPUs (AMD EPYC).", "pydefect, finite-size charge corrections, 14 runs: 2 to 3 s each on 4 vCPUs (AMD EPYC), summing to 31 s.", "Its runs, timed or not, include those on the perfect crystal, and any on an element, but not those behind its hull of competing phases."]}}